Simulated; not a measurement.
{"formula": "CeCuAl3", "space_group": "I4mm", "property": "relaxed structure and formation energy", "method": {"name": "r²SCAN", "program": "dft", "known_error": "On alloys and other crystals with few anions or none in our tests, it missed measured formation enthalpies by 0.05 eV per atom and volumes by 1.5% on average."}, "notes": ["A learned potential took the relaxation's first steps, and DFT finished it. No distortion of lower symmetry was looked for, except any that an order of spins or orbitals brings, so the crystal may be unstable against one.", "The hull is built from a list of measured and predicted phases of these elements, in the same method. Most of those were relaxed by a learned potential and then loosely by DFT, which in a few left the potential's cell as it was.", "In our tests the cohesive energies of 22 transition metals missed by 0.4 eV per atom on average, and a compound carries its elements' errors in proportion.", "The states at the Fermi level are averaged over about 0.1 eV.", "A label such as Al1 counts that element's sites, in the structure's order.", "The formation energy is relative to fcc Ce, fcc Cu and fcc Al.", "r²SCAN leaves the 4f electron of trivalent Ce at the Fermi level, which can make an insulator a metal. A partly filled 4f shell has several states in r²SCAN, and a calculation can end in one that is up to 0.1 eV per atom above the lowest.", "r²SCAN can give a metal moments that are too large, or that the real one lacks, and can choose the wrong order.", "The moment on Ce is the spin alone, without the orbital moment, which opposes the spin and is usually larger."], "caution": "Some of these results are doubtful; see the notes after them.", "values": {"formation_energy_eV_per_atom": -0.487, "energy_above_hull_meV_per_atom": 0, "cohesive_energy_eV_per_atom": 4.22, "band_gap_eV": 0.0, "states_at_fermi_level_per_eV_per_atom": 0.36, "unenhanced_sommerfeld_coefficient_mJ_per_K2_per_mol_of_atoms": 0.86, "density_g_per_cm3": 4.98, "volume_Å3_per_atom": 18.99, "magnetic_order": "antiferromagnetic", "kind_of_order_is_decided_in_this_method": false, "net_moment_μB_per_formula_unit": 0.0, "dimensions_of_bonding": 3, "is_polar": true, "nearest_neighbours_Å": {"Cu–Al": 2.39, "Ce–Al": 3.14}, "neighbours": {"Ce": "12 Al (4 at 3.14, 4 at 3.39 and 4 at 3.40 Å) and 4 Cu at 3.31 Å", "Cu": "5 Al (1 at 2.39 and 4 at 2.45 Å) and 4 Ce at 3.31 Å", "Al1": "1 Cu at 2.39 Å, 4 Al at 2.70 Å and 4 Ce at 3.14 Å", "Al2": "2 Cu at 2.45 Å (119° apart), 6 Al (2 at 2.70 and 4 at 2.99 Å) and 4 Ce (2 at 3.39 and 2 at 3.40 Å) [distorted cuboctahedron]"}, "lowest_mixture_of_other_formulas": [{"formula": "CeCu2Al3", "space_group": "P6/mmm", "share_of_atoms": 0.6, "formation_energy_eV_per_atom": -0.465, "structure_is_by_analogy": true}, {"formula": "CeAl3", "space_group": "P6_3/mmc", "share_of_atoms": 0.4, "formation_energy_eV_per_atom": -0.45, "structure_is_from": "the Materials Project"}], "energy_above_that_mixture_meV_per_atom": -28}, "measured": ["The measured magnetic order is antiferromagnetic, with k = (0.4, 0.6, 0), by neutron diffraction, on a single crystal, at low temperature (Klicpera and Javorský, Experimental Report 5-41-772, 2015).", "The measured ordered moment of its Ce atoms is 0.28 μB, the largest in an amplitude-modulated structure, below 2.7 K, by neutron diffraction, on a single crystal (Klicpera and Javorský, Experimental Report 5-41-772, 2015). In Ce the orbital moment opposes the spin and is often the larger, so the measured moment can't be compared with a calculated spin, and any nearness of the two is chance.", "The measured Néel temperature is 2.7 K (quoted by Klicpera et al., Physical Review B, 2017).", "The measured direction of the moments is along [110], below 2.7 K, by neutron diffraction, on a single crystal (Klicpera and Javorský, Experimental Report 5-41-772, 2015).", "A real order can be non-collinear, or repeat over a longer distance than any of the few arrangements that are calculated.", "An ordered moment that is measured by neutrons includes the orbital part, and in an antiferromagnet is lowered by zero-point fluctuations of the spins, while a calculated one is the spin within a sphere.", "Measured: band gap 0 eV (tetragonal BaNiSn3 type, metallic, no gap)."], "structure": {"cell": {"a": 4.228, "c": 10.621}, "sites": [["Ce", "2a", 0, 0, 0], ["Cu", "2a", 0, 0, 0.3655], ["Al", "2a", 0, 0, 0.5907], ["Al", "4b", 0, 0.5, 0.2491]], "relaxed_in": "r²SCAN", "before_relaxation": {"source": "a calculated one from the Materials Project", "space_group": "I4mm", "cell": {"a": 4.227, "c": 10.624}, "sites": [["Ce", "2a", 0, 0, 0], ["Cu", "2a", 0, 0, 0.3659], ["Al", "2a", 0, 0, 0.5913], ["Al", "4b", 0, 0.5, 0.2493]]}}, "notes_on_the_results": {"notes": ["Learned potentials relaxed some other structures of this formula and put them higher, and DFT didn't calculate them. The nearest is in space group I-4m2, and is estimated to lie about 95 meV per atom higher.", "The relaxed crystal is itself among the listed phases, one from the Materials Project, and the Materials Project or the COD lists a sample in its space group.", "The magnetic order is undecided, since the lowest states are too close to rank with confidence."]}, "run_times": {"relaxation_and_ground_state": ["r²SCAN single point, 8 runs: from 15 s (5 atoms, 512 k-points, light settings) to 1.7 min (5 atoms, 1,152 k-points, spin-polarised) on 4 vCPUs (AMD EPYC), summing to 7.1 min.", "r²SCAN single point, 2 runs (10 atoms, spin-polarised): 38 s (288 k-points, light settings) and 3.2 min (576 k-points) on 16 vCPUs (AMD EPYC).", "r²SCAN relaxation (5 atoms, 400 k-points, spin-polarised, 4 steps): 47 s on 4 vCPUs (AMD EPYC).", "r²SCAN relaxation, 3 runs (spin-polarised, 5 steps): from 57 s (5 atoms, 972 k-points) to 4.1 min (10 atoms, 576 k-points) on 16 vCPUs (AMD EPYC), summing to 6.0 min.", "r²SCAN single point with band energies, 4 runs (10 atoms, 576 k-points, bands at 314 k-points, spin-polarised): 3.3 to 12 min each on 16 vCPUs, summing to 28 min.", "Together these used 11 vCPU-hours."]}}